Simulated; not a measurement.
{"formula": "SrMgF4", "space_group": "P2_1", "property": "relaxed structure and ground state", "method": {"name": "rev-vdW-DF2", "program": "VASP 6.6.1", "in_general": "The crystal is relaxed with density functional theory in VASP, a plane-wave PAW code, using rev-vdW-DF2, a nonlocal van der Waals functional, with spin. DFT starts from a learned potential's guess (PET-MAD or PET-OMat) where that lies near the starting structure, and from the starting structure too where the guess goes far. A few collinear magnetic orders are tried wherever a moment survives, and the relaxation keeps the starting symmetry unless such an order lowers it. All this is at 0 K, for perfectly ordered crystals, without zero-point energy, spin–orbit coupling or a Hubbard U. VASP gives the energies, forces and stresses, and our own optimiser moves the atoms and the cell, with the stress corrected for the finite cutoff."}, "structure": {"cell": {"a": 7.525, "b": 16.983, "c": 7.828, "beta": 104.95}, "sites": [["Sr", "2a", 0.1561, 0, 0.1629], ["Sr", "2a", 0.1478, 0.6702, 0.6593], ["Sr", "2a", 0.1667, 0.335, 0.6649], ["Sr", "2a", 0.1824, 0.6813, 0.1677], ["Sr", "2a", 0.214, 0.0194, 0.6832], ["Sr", "2a", 0.2309, 0.3552, 0.1823], ["Mg", "2a", 0.3268, 0.8599, 0.4564], ["Mg", "2a", 0.3269, 0.8573, 0.9558], ["Mg", "2a", 0.3321, 0.1938, 0.9602], ["Mg", "2a", 0.3396, 0.193, 0.456], ["Mg", "2a", 0.3388, 0.5248, 0.4623], ["Mg", "2a", 0.3433, 0.5256, 0.9585], ["F", "2a", 0.0886, 0.9204, 0.8695], ["F", "2a", 0.0952, 0.5844, 0.3847], ["F", "2a", 0.0983, 0.9253, 0.4305], ["F", "2a", 0.0999, 0.2596, 0.9294], ["F", "2a", 0.1137, 0.2606, 0.3727], ["F", "2a", 0.1116, 0.5895, 0.9149], ["F", "2a", 0.1598, 0.7656, 0.4288], ["F", "2a", 0.1709, 0.1003, 0.3997], ["F", "2a", 0.1712, 0.4339, 0.9014], ["F", "2a", 0.1787, 0.0986, 0.9407], ["F", "2a", 0.2138, 0.4256, 0.4478], ["F", "2a", 0.211, 0.7559, 0.9084], ["F", "2a", 0.27, 0.1907, 0.6909], ["F", "2a", 0.2722, 0.8587, 0.1929], ["F", "2a", 0.3366, 0.5488, 0.7098], ["F", "2a", 0.3498, 0.5056, 0.2117], ["F", "2a", 0.3848, 0.8711, 0.7197], ["F", "2a", 0.3869, 0.2079, 0.2201], ["F", "2a", 0.4196, 0.9731, 0.4531], ["F", "2a", 0.4232, 0.9685, 0.0071], ["F", "2a", 0.43, 0.3061, 0.9472], ["F", "2a", 0.4344, 0.6343, 0.4428], ["F", "2a", 0.452, 0.2984, 0.5289], ["F", "2a", 0.4526, 0.6304, 0.0426]], "relaxed_in": "rev-vdW-DF2", "starting_structure": "a measured one from the Crystallography Open Database", "before_relaxation": {"space_group": "P2_1", "cell": {"a": 7.493, "b": 16.925, "c": 7.825, "beta": 105.04}, "sites": [["Sr", "2a", 0.1619, 0, 0.1651], ["Sr", "2a", 0.1635, 0.6701, 0.6649], ["Sr", "2a", 0.1692, 0.3342, 0.6655], ["Sr", "2a", 0.1836, 0.6773, 0.1689], ["Sr", "2a", 0.2084, 0.0159, 0.6802], ["Sr", "2a", 0.2217, 0.3509, 0.1805], ["Mg", "2a", 0.329, 0.8571, 0.4579], ["Mg", "2a", 0.3296, 0.8553, 0.9568], ["Mg", "2a", 0.3317, 0.1908, 0.9597], ["Mg", "2a", 0.3367, 0.1904, 0.4568], ["Mg", "2a", 0.3366, 0.5228, 0.4621], ["Mg", "2a", 0.3408, 0.523, 0.9577], ["F", "2a", 0.0934, 0.9186, 0.8749], ["F", "2a", 0.0952, 0.5835, 0.3906], ["F", "2a", 0.0993, 0.922, 0.4246], ["F", "2a", 0.1006, 0.2561, 0.9221], ["F", "2a", 0.1079, 0.2565, 0.3804], ["F", "2a", 0.1103, 0.5874, 0.9095], ["F", "2a", 0.1631, 0.7637, 0.4274], ["F", "2a", 0.1717, 0.0972, 0.4035], ["F", "2a", 0.1715, 0.4314, 0.9036], ["F", "2a", 0.1778, 0.0958, 0.9344], ["F", "2a", 0.2035, 0.4248, 0.4416], ["F", "2a", 0.2036, 0.7564, 0.9114], ["F", "2a", 0.2838, 0.1893, 0.6962], ["F", "2a", 0.2872, 0.8586, 0.1963], ["F", "2a", 0.3337, 0.5418, 0.7102], ["F", "2a", 0.3437, 0.5101, 0.2099], ["F", "2a", 0.3753, 0.867, 0.719], ["F", "2a", 0.3776, 0.2042, 0.2174], ["F", "2a", 0.4252, 0.97, 0.4613], ["F", "2a", 0.4286, 0.966, 0.0008], ["F", "2a", 0.4302, 0.3029, 0.9537], ["F", "2a", 0.4351, 0.6329, 0.4534], ["F", "2a", 0.4467, 0.297, 0.5192], ["F", "2a", 0.4481, 0.6293, 0.0251]]}}, "values": {"volume_Å3_per_atom": 13.42, "density_g_per_cm3": 3.87, "formation_energy_eV_per_atom": -3.867, "band_gap_eV": 6.72, "least_direct_gap_eV": 6.72, "magnetic_order": "none"}, "measured": ["Measured at 298 K: a = 7.493 Å, b = 16.925 Å, c = 7.825 Å and β = 105.04° (Ishizawa et al., Acta Crystallographica C, 2001; COD 2012071). The relaxed volume is 0.8% larger. In the measured cell, the relaxed fractional coordinates put every atom within 0.14 Å of its measured place."], "notes_on_the_results": {"notes": ["Relaxed SrMgF₄: space group P2_1, 72 atoms in the primitive cell, 13.42 Å³ per atom, 3.87 g/cm³", "Neighbours: Sr1 and Sr3 have 9 F at 2.39 to 2.70 Å. Sr2 has 7 F at 2.38 to 2.61 Å [1 more F at 3.13 Å]. Sr4 has 9 F (7 at 2.45 to 2.62 and 2 at 2.98 to 3.08 Å) [1 more F at 3.22 Å]. Sr5 has 10 F at 2.49 to 3.18 Å [2 more F at 3.42 to 3.50 Å]. Sr6 has 10 F at 2.43 to 2.96 Å. Mg1, Mg2, Mg3, Mg4, Mg5 and Mg6 have 6 F at 1.92 to 2.06 Å [MgF₆ octahedron, angles 76 to 102°]. F1, F2, F3, F4, F5, F6, F7, F8 and F9 have 1 Mg at 2.00 to 2.05 Å and 3 Sr at 2.45 to 2.65 Å. F10 has 1 Mg at 1.97 Å and 3 Sr (1 at 2.45, 1 at 2.49 and 1 at 2.98 Å). F11 and F12 have 1 Mg at 1.92 Å and 2 Sr at 2.38 to 2.45 Å. F13 and F14 have 2 Mg at 2.00 to 2.04 Å (153 to 157° apart) and 2 Sr (1 at 2.54 to 2.56 and 1 at 2.94 to 3.08 Å). F15, F18, F22 and F24 have 2 Mg at 1.95 to 2.01 Å (137 to 157° apart) and 1 Sr at 2.48 to 2.75 Å. F16 has 2 Mg at 2.00 and 2.01 Å (160° apart) and 3 Sr (1 at 2.70, 1 at 3.18 and 1 at 3.22 Å). F17, F19, F20, F21 and F23 have 2 Mg at 1.94 to 2.06 Å (134 to 153° apart) and 2 Sr at 2.61 to 2.96 Å. The shortest Sr–Mg distance is 3.33 Å, Mg–Mg 3.69 Å and Sr–Sr 3.90 Å.", "Formation energy: −3.867 eV per atom, from fcc Sr (space group Fm-3m), hcp Mg (space group P6_3/mmc) and F₂ molecules.", "Magnetism: no moments survive from a start with parallel spins.", "Band gap (rev-vdW-DF2): 6.72 eV, direct, at Γ."]}, "run_times": {"this_calculation": ["The learned potential PET-MAD, first guess at the structure, which DFT may not use (72 atoms): 14 s on 4 vCPUs (Intel Xeon).", "VASP, rev-vdW-DF2 single point, 2 runs (72 atoms): 19 min (6 k-points, spin-polarised, light settings) and 29 min (20 k-points) on 32 vCPUs.", "The learned potential PET-OMat, finite-difference Hessian to precondition DFT's relaxation (72 atoms): 43 s on 4 vCPUs (AMD EPYC).", "VASP, rev-vdW-DF2 relaxation (72 atoms, 6 k-points, 5 steps): 47 min on 32 vCPUs (AMD EPYC).", "VASP, rev-vdW-DF2 single point with band energies (72 atoms, 12 k-points, bands at 47 k-points): 70 min on 32 vCPUs (AMD EPYC).", "Together these used 88 vCPU-hours."]}}